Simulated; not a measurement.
{"series": "Guests making the same hops into vacancies of amorphous Hf₄₁Si₁₁N₄₈, in which only the guest changes", "guest": "Pd", "host": "amorphous Hf₄₁Si₁₁N₄₈", "what": "One Pd atom on a site of Hf, hopping into a vacancy of that site's element beside it. A real glass needn't diffuse by vacancies, which can close up, above all when it's warm.", "method": "Plane-wave PAW DFT in our DFT code, in neutral cells at the host's own lattice, with a Gaussian smearing of 0.1 eV and no vibrational terms. r²SCAN relaxed the atoms to about 0.025 eV/Å, and ran climbing-image elastic bands to 0.06, at the one k-point (¼, ¼, ¼) and without the program's default test that a top has only one unstable direction. Its energies are single points with a search for lower electronic states, on a shifted 2×2×2 mesh, with a smooth cutoff centred on 510 eV, and are extrapolated to no smearing. PBEsol and RPBE have the same structures, scaled to the host's volume in that functional, with no relaxation or search of their own, so a very low barrier can come out negative. They start from r²SCAN's state, or for a foreign guest from V to Ni afresh, with a moment on it.", "search": "The learned potential PET-MAD-S 1.6 tried 24 random vacancies, each with up to three of its nearest like atoms. 21 stayed open at both ends of a hop with a barrier, and each took its easiest such hop. r²SCAN ran 12 of them for the host's own atom, and these are among those that it confirmed. So they aren't a fair sample of all its sites, and probably favour that atom over a guest. A guest starts from that atom's band. The potential also relaxed three bowed paths for it, and r²SCAN ran the lowest that went another way, if that was about as low. Other neighbours' hops, and the vacancy's way back round the guest, weren't tried.", "definitions": "The substitution energy is that of exchanging a host atom for the guest, with both elements as reservoirs. It and the binding count from any lower state to which the host relaxed once its atom was put back (host_settled_by_eV). A vacancy's formation energy is against its own element too. The binding is positive where the guest makes the vacancy cheaper to form. The barrier is the path's top over its start. The activation over the host's own atom is the guest's barrier, less that atom's on the same hop and less the binding. An element's reference is its crystal, relaxed in each functional: face-centred cubic Pd (μB an atom: 0.4 in r²SCAN, 0.2 in PBEsol, 0.4 in RPBE, though the real metal is no magnet); hexagonal close-packed Hf. A rate is (kT/h) exp(−barrier/kT), with that prefactor assumed, for a guest that is already at the start. It ignores the hop back, and so is no rate of diffusion. Neighbours lie within 0.45 Å of the sum of the two covalent radii. Charges and volumes are Bader's, and are null where the program warned of unstable basins at or beside the guest, and for Be, whose charges proved erratic. Moments are Hirshfeld's, and in a host that is otherwise no magnet a small one on the cell alone may be an artefact. atoms_near lists those within 3.6 Å of the guest, by their x, y and z from it in Å. band is at the one k-point, and gives each image's distance of the guest from its start in Å, and its energy in eV. Of the other bands, an unfinished one was usually stopped as too high, so its top is no saddle, and one to no well ends under 0.05 eV below its top. band's_warnings are the program's own codes. estimated_change_at_a_relaxed_volume_eV comes from the pressures and the bulk modulus, and isn't included in any value.", "lab_check": "This sort of host hasn't been checked. In metallic glasses, changes between guests in the main method's mean activation over the host's own atom missed those in measured activation energies of diffusion by 105% of their size.", "known_errors": "Sites differ, and one guest's barriers in one host scatter by a median 60% of their mean. A missed path leaves a barrier too high. Twice as many bowed paths from another seed moved 48 barriers by a mean of 0.000 eV (0.0% of their mean size). Going from the one k-point to the mesh moved 1309 barriers of voids and vacancies by a mean of 0.05 eV (5% of their mean size), and a 3×3×3 mesh then moved 16 voids' barriers by a mean of 0.02 eV (1% of their mean size). VASP's r²SCAN, on the same structures, differed from 23 barriers by a mean of 0.005 eV (0.5% of their mean size). The test of a top's order left 13 voids' barriers unchanged, 12 of them in metallic glasses. Three more, in trial cells of nitrides, gave no comparison, as the repeat found a lower start. No larger cell was tried.", "the_host": {"cells": "3 periodic cells with no surface, chosen from four or five for a low energy and no strong Bragg peak, though so small a cell can be partly ordered or demixed. Learned potentials quenched them from the melt (NEP89, under 1 GPa, at about 600 K/ps; PET-MAD-S 1.6 at about 300 K/ps), with springs to keep hot anions from pairing. The learned PET-MAD-S 1.6 annealed each briefly and kept whichever of 430 or more local disturbances, swaps of unlike atoms among them, lowered it, and r²SCAN relaxed it to about zero stress. Such a glass can still settle further, and a deposited film can be more porous, less pure or crystalline.", "atoms_in_a_cell": {"Hf": 46, "N": 54, "Si": 12}, "in_r²SCAN_without_spin": {"density_g_cm3": 9.89, "one_cell's_rough_bulk_modulus_GPa": 170, "states_at_the_Fermi_level_per_eV_and_atom": 0.15, "mean_Bader_charges_e": {"Hf": 2.19, "N": -1.85, "Si": -0.09}}}, "over_the_hops": {"on_Hf_sites": {"substitution_energy_eV": {"count": 4, "mean": {"r²SCAN": 2.71, "PBEsol": 2.91, "RPBE": 2.4}, "r²SCAN's_range": [1.69, 3.46], "r²SCAN's_standard_error": 0.42, "methods'_agreement_beyond_0.05_eV": {"on_each_member's_sign": {"agree": 4, "disagree": 0}, "on_each_pair's_order": {"agree": 5, "disagree": 1}}}, "activation_over_the_host's_own_atom_eV": {"count": 1, "mean": {"r²SCAN": -0.3, "PBEsol": -0.29, "RPBE": -0.21}, "methods'_agreement_beyond_0.05_eV": {"on_each_member's_sign": {"agree": 1, "disagree": 0}}}}}, "hops": [{"hop": 1, "cell": 1, "between_sites_of": "Hf", "no_binding": "The guest's places with and without the vacancy are 1.2 Å apart, so the difference between two sites might count as binding.", "doubts": ["At the start, the guest lies over 1 Å from its place in the hop of the host's own atom.", "Some of these results are doubtful; see the notes after them."], "substitution_energy_eV": {"r²SCAN": 3.35, "PBEsol": 3.59, "RPBE": 2.98}, "barrier_of_the_host's_own_atom_eV": {"r²SCAN": 1.19, "PBEsol": 1.19, "RPBE": 1.15}, "vacancy's_formation_energy_with_no_guest_eV": {"r²SCAN": 2.81, "PBEsol": 3.36, "RPBE": 2.31}, "in_r²SCAN": {"with_no_vacancy": {"distance_from_the_site_Å": 0.7, "neighbours": {"Hf": {"count": 6, "shortest_Å": 2.88, "mean_Å": 3.18}, "N": {"count": 2, "shortest_Å": 2.18, "mean_Å": 2.23}, "Si": {"count": 2, "shortest_Å": 2.27, "mean_Å": 2.41}}, "charge_e": -0.26, "volume_Å³": 17.7, "moment_μB": 0.0}, "at_the_start": {"neighbours": {"Hf": {"count": 4, "shortest_Å": 2.83, "mean_Å": 3.08}, "N": {"count": 2, "shortest_Å": 2.26, "mean_Å": 2.28}, "Si": {"count": 2, "shortest_Å": 2.23, "mean_Å": 2.48}}, "charge_e": -0.45, "volume_Å³": 20.9, "moment_μB": 0.0, "atoms_near": "Si -2.06 -0.52 0.69; N 0.00 1.62 -1.57; N 1.97 -1.13 -0.39; Si 1.30 -2.28 0.73; Hf -1.25 0.20 -2.53; Hf 1.08 -1.84 -2.07; N 1.55 -0.20 2.74; Hf -0.63 -1.87 2.56; Si -0.14 3.15 -0.82; Hf -1.69 -2.68 -0.85; N -0.60 2.23 2.37; N 0.44 -3.34 -0.42"}, "at_the_top": {"neighbours": {"Hf": {"count": 6, "shortest_Å": 2.98, "mean_Å": 3.28}, "N": {"count": 3, "shortest_Å": 2.11, "mean_Å": 2.22}}, "charge_e": 0.23, "volume_Å³": 20.1, "moment_μB": 0.0}, "moving_most_across_the_top": "the guest", "at_the_end": {"neighbours": {"Hf": {"count": 6, "shortest_Å": 2.68, "mean_Å": 3.01}, "N": {"count": 3, "shortest_Å": 2.01, "mean_Å": 2.19}}, "charge_e": -0.06, "volume_Å³": 20.0, "moment_μB": 0.0}, "jump_Å": 3.92, "neighbours_left_behind": 8, "other_atoms_that_moved_over_1_Å": [], "band": [[0.0, 0.0], [0.3, 0.21], [1.2, 0.85], [2.0, 1.41], [2.7, 1.12], [3.4, 0.72], [3.9, 0.52], [3.9, 0.59]], "band's_warnings": ["neb_end_point"], "other_bands'_tops_eV": ["1.41"], "moved_with_spin": false, "rise_in_the_cell's_pressure_from_start_to_top_GPa": -0.31, "estimated_change_at_a_relaxed_volume_eV": {"barrier": 0.02}}, "notes_on_the_results": {"doubts": ["At the end, the guest lies over 1 Å from its place in the hop of the host's own atom."]}}, {"hop": 2, "cell": 1, "between_sites_of": "Hf", "no_binding": "The guest's places with and without the vacancy are 1.5 Å apart, so the difference between two sites might count as binding.", "doubts": ["Some of these results are doubtful; see the notes after them."], "substitution_energy_eV": {"r²SCAN": 1.69, "PBEsol": 2.04, "RPBE": 1.54}, "barrier_of_the_host's_own_atom_eV": {"r²SCAN": 1.35, "PBEsol": 1.35, "RPBE": 1.36}, "vacancy's_formation_energy_with_no_guest_eV": {"r²SCAN": 2.23, "PBEsol": 2.63, "RPBE": 1.91}, "in_r²SCAN": {"with_no_vacancy": {"distance_from_the_site_Å": 0.7, "neighbours": {"Hf": {"count": 6, "shortest_Å": 2.74, "mean_Å": 3.05}, "N": {"count": 2, "shortest_Å": 2.5, "mean_Å": 2.51}, "Si": {"count": 1, "shortest_Å": 2.39, "mean_Å": 2.39}}, "charge_e": -0.52, "volume_Å³": 20.6, "moment_μB": 0.0}, "at_the_start": {"neighbours": {"Hf": {"count": 5, "shortest_Å": 2.76, "mean_Å": 3.05}, "N": {"count": 2, "shortest_Å": 2.41, "mean_Å": 2.43}, "Si": {"count": 1, "shortest_Å": 2.41, "mean_Å": 2.41}}, "charge_e": -0.5, "volume_Å³": 23.3, "moment_μB": 0.0}, "at_the_top": {"neighbours": {"Hf": {"count": 7, "shortest_Å": 2.98, "mean_Å": 3.21}, "N": {"count": 1, "shortest_Å": 2.39, "mean_Å": 2.39}, "Si": {"count": 2, "shortest_Å": 2.54, "mean_Å": 2.58}}, "charge_e": -0.28, "volume_Å³": 21.2, "moment_μB": 0.0, "atoms_near": "N -2.29 -0.68 0.02; Si -0.82 1.96 1.40; Si 1.10 -1.22 -2.05; N -1.31 1.25 -1.91; N 2.79 0.02 0.49; N 1.40 2.29 -1.24; Hf -1.87 -0.67 2.22; Hf 2.45 -1.91 0.05; Hf -2.81 1.33 -0.28; Hf -2.25 -1.00 -2.01; Hf 2.26 2.09 0.83; Hf -0.55 3.16 -1.10; N -0.15 -1.08 3.22; Hf 0.04 0.77 -3.39"}, "moving_most_across_the_top": "the guest", "at_the_end": {"neighbours": {"Hf": {"count": 4, "shortest_Å": 2.71, "mean_Å": 3.04}, "N": {"count": 1, "shortest_Å": 2.23, "mean_Å": 2.23}, "Si": {"count": 2, "shortest_Å": 2.33, "mean_Å": 2.37}}, "charge_e": -0.61, "volume_Å³": 22.8, "moment_μB": 0.0}, "jump_Å": 3.01, "neighbours_left_behind": 8, "other_atoms_that_moved_over_1_Å": [], "band": [[0.0, 0.0], [0.2, 0.16], [0.7, 0.54], [1.0, 0.61], [1.5, 0.48], [1.7, 0.44], [1.7, 0.46], [1.8, 0.42], [2.0, 0.4], [2.6, -0.07], [3.0, -0.43]], "other_bands'_tops_eV": ["0.61"], "moved_with_spin": false, "rise_in_the_cell's_pressure_from_start_to_top_GPa": 0.08, "estimated_change_at_a_relaxed_volume_eV": {"barrier": 0.0}}, "notes_on_the_results": {"doubts": ["At the end, the guest lies over 1 Å from its place in the hop of the host's own atom."]}}, {"hop": 3, "cell": 2, "between_sites_of": "Hf", "no_binding": "Beside the vacancy the guest led to an arrangement that is lower for the host's own atom too, and that gain would count as binding.", "doubts": ["Some of these results are doubtful; see the notes after them."], "substitution_energy_eV": {"r²SCAN": 2.32, "PBEsol": 2.5, "RPBE": 1.96}, "barrier_of_the_host's_own_atom_eV": {"r²SCAN": 2.84, "PBEsol": 2.73, "RPBE": 2.54}, "in_r²SCAN": {"with_no_vacancy": {"distance_from_the_site_Å": 0.5, "neighbours": {"Hf": {"count": 5, "shortest_Å": 2.96, "mean_Å": 3.22}, "N": {"count": 1, "shortest_Å": 2.24, "mean_Å": 2.24}, "Si": {"count": 2, "shortest_Å": 2.37, "mean_Å": 2.39}}, "charge_e": -0.39, "volume_Å³": 20.2, "moment_μB": 0.0}, "at_the_start": {"neighbours": {"Hf": {"count": 4, "shortest_Å": 2.95, "mean_Å": 3.18}, "N": {"count": 2, "shortest_Å": 2.16, "mean_Å": 2.31}, "Si": {"count": 2, "shortest_Å": 2.35, "mean_Å": 2.38}}, "charge_e": -0.33, "volume_Å³": 20.5, "moment_μB": 0.0, "atoms_near": "N 0.01 -2.16 -0.05; Si 0.97 1.90 1.01; Si -0.23 0.01 2.39; N -2.43 0.26 -0.24; N 1.74 -0.68 -2.18; Hf 1.99 -2.10 -0.59; Hf 2.51 -0.11 1.83; Hf -2.68 0.69 1.62; N -0.34 1.86 -2.79; Hf 0.86 2.95 -1.55; N 2.29 -2.22 1.56"}, "at_the_top": {"neighbours": {"Hf": {"count": 4, "shortest_Å": 2.79, "mean_Å": 3.05}, "N": {"count": 1, "shortest_Å": 2.16, "mean_Å": 2.16}, "Si": {"count": 1, "shortest_Å": 2.32, "mean_Å": 2.32}}, "charge_e": -0.25, "volume_Å³": 22.9, "moment_μB": 0.0, "atoms_near": "N -1.67 -1.37 -0.11; Si 2.00 0.07 1.17; N 0.45 2.44 -0.75; Hf -1.75 -1.17 1.83; Hf 2.09 1.35 -1.37; N 1.22 0.32 -2.76; Si 0.83 -1.76 2.37; Hf 0.35 0.88 2.99; N -2.57 2.06 0.27; Hf -0.97 3.26 0.57; N -1.82 0.76 2.95"}, "moving_most_across_the_top": "the guest", "at_the_end": {"neighbours": {"Hf": {"count": 4, "shortest_Å": 2.92, "mean_Å": 3.05}, "N": {"count": 2, "shortest_Å": 2.05, "mean_Å": 2.13}, "Si": {"count": 1, "shortest_Å": 2.38, "mean_Å": 2.38}}, "charge_e": 0.07, "volume_Å³": 19.4, "moment_μB": 0.0}, "jump_Å": 2.75, "neighbours_left_behind": 4, "other_atoms_that_moved_over_1_Å": ["Hf 1.3"], "band": [[0.0, 0.0], [0.0, 0.47], [0.0, 1.14], [0.0, 1.14], [0.2, 1.11], [0.8, 1.37], [1.5, 1.49], [2.0, 1.8], [2.4, 1.62], [2.7, 1.39], [2.8, 1.34]], "other_bands'_tops_eV": ["1.80"], "moved_with_spin": false, "rise_in_the_cell's_pressure_from_start_to_top_GPa": 0.97, "estimated_change_at_a_relaxed_volume_eV": {"barrier": -0.09}}, "notes_on_the_results": {"doubts": ["At the start, a host atom lies over 1 Å from its place in the hop of the host's own atom.", "At the end, the guest lies over 1 Å from its place in the hop of the host's own atom."]}}, {"hop": 4, "cell": 3, "between_sites_of": "Hf", "doubts": ["Some of these results are doubtful; see the notes after them."], "substitution_energy_eV": {"r²SCAN": 3.46, "PBEsol": 3.5, "RPBE": 3.11}, "activation_over_the_host's_own_atom_eV": {"r²SCAN": -0.3, "PBEsol": -0.29, "RPBE": -0.21}, "barrier_of_the_host's_own_atom_eV": {"r²SCAN": 1.84, "PBEsol": 1.82, "RPBE": 1.55}, "vacancy's_formation_energy_with_no_guest_eV": {"r²SCAN": 2.15, "PBEsol": 2.54, "RPBE": 1.77}, "in_r²SCAN": {"with_no_vacancy": {"distance_from_the_site_Å": 0.8, "neighbours": {"Hf": {"count": 7, "shortest_Å": 2.8, "mean_Å": 3.15}, "N": {"count": 4, "shortest_Å": 2.03, "mean_Å": 2.13}}, "charge_e": 0.39, "volume_Å³": 16.9, "moment_μB": 0.0, "cell's_moment_μB": 0.3}, "at_the_start": {"neighbours": {"Hf": {"count": 7, "shortest_Å": 2.75, "mean_Å": 3.14}, "N": {"count": 4, "shortest_Å": 2.04, "mean_Å": 2.1}}, "charge_e": 0.45, "volume_Å³": 16.9, "moment_μB": 0.0, "atoms_near": "N 1.55 -1.31 -0.16; N -1.17 -1.59 0.72; N 0.99 1.43 -1.23; N -1.70 1.30 0.04; Hf -2.69 -0.52 -0.22; Hf -1.08 1.47 -2.07; Hf 2.67 0.06 -1.38; N 0.35 -0.96 2.99; Hf 0.70 -2.83 -1.23; Hf -1.06 2.74 1.57; Hf -1.74 -0.59 2.87; N 2.85 0.43 1.85; N 0.81 2.53 2.30; Hf -0.30 -3.02 1.86; N -2.73 -0.04 -2.32"}, "at_the_top": {"neighbours": {"Hf": {"count": 7, "shortest_Å": 2.74, "mean_Å": 3.15}, "N": {"count": 4, "shortest_Å": 2.06, "mean_Å": 2.14}}, "charge_e": 0.4, "volume_Å³": 17.2, "moment_μB": 0.0, "atoms_near": "N 1.52 -1.39 -0.18; N -1.17 -1.59 0.75; N 1.01 1.35 -1.31; N -1.81 1.35 -0.05; Hf -1.02 1.32 -2.17; Hf -2.67 -0.58 -0.26; Hf 2.70 -0.02 -1.38; N 0.44 -1.10 2.96; Hf -1.03 2.64 1.60; Hf 0.80 -2.95 -1.32; Hf -1.69 -0.70 2.84; N 0.86 2.42 2.26; N 2.90 0.36 1.81; N -2.66 -0.21 -2.37; Hf -0.25 -3.08 1.78"}, "moving_most_across_the_top": "N, 2.3 Å from the guest", "at_the_end": {"neighbours": {"Hf": {"count": 6, "shortest_Å": 2.87, "mean_Å": 3.25}, "N": {"count": 3, "shortest_Å": 2.07, "mean_Å": 2.15}, "Si": {"count": 1, "shortest_Å": 2.33, "mean_Å": 2.33}}, "charge_e": 0.04, "volume_Å³": 19.1, "moment_μB": 0.0}, "jump_Å": 3.87, "neighbours_left_behind": 10, "other_atoms_that_moved_over_1_Å": [], "band": [[0.0, 0.0], [0.1, 0.29], [0.0, -0.37], [0.9, 0.2], [1.7, -0.17], [2.6, -0.67], [3.0, -0.61], [3.6, -0.86], [3.9, -0.75], [3.9, -0.53], [3.9, -0.44]], "band's_warnings": ["neb_end_point"], "other_bands'_tops_eV": ["0.29"], "moved_with_spin": false, "rise_in_the_cell's_pressure_from_start_to_top_GPa": 0.39, "estimated_change_at_a_relaxed_volume_eV": {"barrier": 0.0}}, "notes_on_the_results": {"doubts": ["The motion across the top is chiefly that of other atoms, so the barrier of the hopping atom's own step may differ.", "Between its ends the band dips 0.4 eV below both, so the barrier isn't that of leaving the lowest state on the way."]}}], "run_times": ["r²SCAN relaxations and elastic bands in our DFT code, for a hop into a vacancy, 3 runs (111 atoms): 30 to 61 s each on one H200.", "searches for lower electronic states, and single points in r²SCAN, PBEsol and RPBE, in our DFT code, 4 runs (111 atoms): 88 to 155 s each on one H200.", "a search for paths on the learned potential PET-MAD-S 1.6, 4 runs (111 atoms): 416 to 785 s each on 4 vCPUs (AMD EPYC, Intel Xeon).", "r²SCAN relaxations and elastic bands in our DFT code, for a hop into a vacancy, 5 runs (111 atoms): 57 to 99 s each on one H100.", "searches for lower electronic states, and single points in r²SCAN, PBEsol and RPBE, in our DFT code, 11 runs (111 to 112 atoms): 39 to 127 s each on one H100.", "r²SCAN relaxations in our DFT code, of a guest on the host's site, 4 runs (112 atoms): 209 to 542 s each on 8 vCPUs (AMD EPYC, AMD EPYC 9755).", "r²SCAN relaxation of an element's crystal in our DFT code, 2 runs (1 to 2 atoms): 9 to 15 s each on 8 vCPUs (AMD EPYC).", "PBEsol relaxation of an element's crystal in our DFT code, 2 runs (1 to 2 atoms): 9 to 10 s each on 8 vCPUs (AMD EPYC).", "RPBE relaxation of an element's crystal in our DFT code, 2 runs (1 to 2 atoms): 8 to 11 s each on 8 vCPUs (AMD EPYC)."]}